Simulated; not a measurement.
{"formula": "Zr5Pd9P7", "space_group": "Amm2", "property": "orbital make-up of the electronic states", "method": {"name": "r²SCAN, with Löwdin's projections of the states", "program": "our DFT code", "known_error": "In our tests on 61 crystals, our DFT code and VASP agreed within 0.05 eV on a centre and 1 point on a share nine times in ten, but another choice of orbitals often changes a share by 10 to 60% of itself, and typically moves a centre by 0.1 eV, or by 0.3 for an early metal's d and 0.7 for a metal's p."}, "notes": ["Our DFT code projects the states on free atoms' orbitals, made orthogonal by Löwdin's method, and our own script averages over energy, so counts and shares are approximate.", "A shell's centre is the mean energy of the middle 80% of its filled states, over all its element's atoms, and its marks are the means around their 10% and 90% points. Its count includes its share of the bonds, so a formally empty shell has one too.", "Energies are from the Fermi level, and states are counted down to −12 eV, or −17 for Zr 4d and P 3p. A shell may have gaps between its marks, so its centre is a mean and needn't be a level. Weight in a distant band can pull a mark far out, and the centre too.", "Densities of states are of both spins, and are converged to about 5%, except beside narrow peaks and in dips. Those at the Fermi level are averaged over about 0.1 eV, so beside a steep edge they take in its tail.", "The rest of the states lies in shells that aren't named, such as most elements' outer s, or in no orbital, as between the atoms. Most metals' empty p shells aren't projected on, so their neighbours' counts and shares take in part of that weight."], "structure": {"cell": {"a": 3.829, "b": 26.478, "c": 6.519}, "sites": [["Zr", "2a", 0, 0, 0], ["Zr", "4d", 0, 0.0888, 0.384], ["Zr", "4e", 0.5, 0.2287, 0.7895], ["Pd", "2b", 0.5, 0, 0.3557], ["Pd", "4d", 0, 0.1393, 0.8316], ["Pd", "4d", 0, 0.1968, 0.459], ["Pd", "4e", 0.5, 0.0586, 0.7331], ["Pd", "4e", 0.5, 0.1581, 0.1754], ["P", "2a", 0, 0, 0.6012], ["P", "4d", 0, 0.214, 0.0758], ["P", "4e", 0.5, 0.0682, 0.0986], ["P", "4e", 0.5, 0.144, 0.5872]], "relaxed_in": "r²SCAN", "starting_structure": "a measured one from the Crystallography Open Database"}, "values": {"filled_shells": {"Zr 4d": {"electrons_per_atom": 3.1, "centre_eV": -3.16, "lower_mark_eV": -8.0, "upper_mark_eV": -0.6}, "Pd 4d": {"electrons_per_atom": 9.2, "centre_eV": -3.68, "lower_mark_eV": -5.9, "upper_mark_eV": -1.5}, "P 3p": {"electrons_per_atom": 3.7, "centre_eV": -4.6, "lower_mark_eV": -6.7, "upper_mark_eV": -1.2}}, "states_at_the_fermi_level_per_eV_per_atom": 0.28, "mean_states_per_eV_per_atom_in_ranges_from_the_fermi_level": {"−1.5 to 0 eV": 0.52, "−0.3 to 0 eV": 0.31, "0 to 0.3 eV": 0.3, "0 to 1.5 eV": 0.42}, "shares_at_the_fermi_level_percent": {"Zr 4d": 41, "Pd 4d": 33, "P 3p": 17, "the rest": 9}, "states_at_the_fermi_level_per_eV_per_atom_of_its_element": {"Zr 4d": 0.49, "Pd 4d": 0.22, "P 3p": 0.15}}, "ground_state": {"method": "r²SCAN", "program": "our DFT code", "energy_above_hull_meV_per_atom": 0, "magnetic_order": "none"}, "notes_on_the_results": {"notes": ["Within 1.5 eV of the Fermi level the density of states, per eV and atom and averaged over about 0.1 eV, is highest (0.85) at −0.80 eV. Within 1.5 eV of the Fermi level it is lowest (0.27) at −0.10 eV."]}, "run_times": {"this_property": ["Our DFT code, r²SCAN single point with density of states (21 atoms, 324 k-points, 2,057-point k-mesh for the density of states): 3.6 min on 16 vCPUs (AMD EPYC)."]}}